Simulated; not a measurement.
{"formula": "Ba2YBiO6", "space_group": "Fm-3m", "property": "refractive index and optical absorption", "method": {"name": "r²SCAN by independent particles, moved to HSE06's gap, without excitons, local fields, phonons or spin–orbit coupling", "program": "dft", "known_error": "In our tests on 54 crystals with direct gaps over 1.2 eV, it missed the refractive index measured below the gap by 3% on average, while Abbe numbers were about a quarter too high, and absorption near the edge was often only half the measured."}, "notes": ["If p, d or f levels of Bi form a band edge, spin–orbit coupling mixes them, which can brighten a weak or forbidden transition, though not one that parity forbids.", "The onsets share the error of HSE06's gap. In our tests on 150 semiconductors to which it gave 1 to 4 eV, HSE06 missed the measured gap by 0.3 eV on average, and was up to about 1 eV too narrow in ionic ones.", "The remaining notes are on the crystal's structure and ground state.", "A real form can lie above another if it is made at high pressure or temperature. DFT can also misrank two forms, as r²SCAN puts rutile above anatase, and hcp Co above bcc.", "The gap in r²SCAN is typically 20 to 30% too narrow, by our tests."], "structure": {"cell": {"a": 8.604}, "sites": [["Ba", "8c", 0.25, 0.25, 0.25], ["Y", "4a", 0, 0, 0], ["Bi", "4b", 0.5, 0.5, 0.5], ["O", "24e", 0.2572, 0, 0]], "relaxed_in": "r²SCAN", "starting_structure": "a measured one from the Crystallography Open Database"}, "values": {"refractive_index_at_long_wavelengths": 2.01, "electronic_permittivity": 4.03, "refractive_index_at_589_nm": 2.06, "abbe_number": 29, "onset_of_direct_absorption_at_1_per_μm_eV": 4.39, "onset_above_band_gap_eV": 0.53, "onset_of_direct_absorption_at_10_per_μm_eV": 4.66, "direct_absorption_at_589_nm_per_μm": 0, "efficiency_of_an_ideal_solar_cell_0.5_μm_thick_by_direct_absorption_percent": 0.0}, "ground_state": {"method": "r²SCAN", "program": "dft", "energy_above_hull_meV_per_atom": 7, "magnetic_order": "none"}, "notes_on_the_results": {"notes": ["Every transition is moved up by 1.01 eV, which makes the least direct gap 3.86 eV, as in HSE06. That is also its band gap.", "The transition across r²SCAN's least direct gap, at Γ, is forbidden or nearly so: its Kane energy 2|p|²/m is under 0.01 eV. The first transition at that point whose mean Kane energy is 1 eV or more lies 0.53 eV higher.", "Direct absorption that is under 1 per μm, but can still matter in a thick piece, begins at the least direct gap of 3.86 eV.", "Up to 11 eV, the mean ε₂, smoothed, has peaks of 4.4 at 5.0 eV and 7.5 at 7.8 eV.", "The remaining notes are on the crystal's structure and ground state.", "The crystal lies 7 meV per atom above another structure of this formula, one built by analogy with a form of Ba₂TbBiO₆, in space group C2/m."]}, "run_times": {"this_property": ["HSE06 single point (10 atoms, 4×4×4 k-mesh): 11 s on 16 vCPUs (AMD EPYC).", "r²SCAN single point with independent-particle optics, 2 runs (10 atoms, 5×5×5 k-mesh): 4 s (1 k-point for the optics, 33 empty bands) and 62 s (49 empty bands) on 4 vCPUs (AMD EPYC).", "Together these used 7.3 vCPU-minutes."]}}